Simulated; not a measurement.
{"material": "amorphous SiO₂/largely crystalline HfO₂ with an oxide layer of 50% Lu and 50% Mg", "family": "dipole layers between amorphous silica and largely crystalline hafnia", "design": {"dopant": "Mg", "codopant": "Lu", "share": 50}, "added_cations_1e14_per_cm2": {"Lu": 3.63, "Mg": 3.63}, "method": "Learned potentials made this structure. NEP89 quenched the two films, and PET-MAD relaxed them, and then, with every mass set to 25 u, melted the middle of the stack at 5000 K, held it at 3200 K for 4.5 ps, cooled it to 1400 K in 9 ps and then to 100 K, and relaxed it. r²SCAN at 500 eV (PAW, Γ point, dipole correction) then relaxed it for up to 12 steps, towards 0.12 eV/Å. Atoms tagged 0 stayed where the potentials put them, and those tagged 2 moved as one body. The undoped stacks' and crystalline oxides' values were calculated beforehand in the DFT code, with the same PAW files. A threshold shift is the vacuum step of a blank, which is the same stack with a layer of HfO₂, less this stack's.", "check_against_measurements": "This method missed its check: for six elements, differences between mean shifts were 0.32 V off, where 0.25 was allowed and predicting no change gives 0.44. That supports a large change's direction, and not its size. The other quantities are unchecked. No measured shift was compared for Lu.", "limits": "There is no silicon channel, gate metal or fixed charge, and the layer was put at the interface by hand. The potentials have no explicit long-range electrostatics. PET-MAD's energies favour large dipoles more than r²SCAN's do, so it probably exaggerates differences between layers. The slab's free faces can set its gap. The melt's height is fixed by an assumed volume for each oxide, which the added thickness mostly repeats.", "note": "This is one small glass. Its step scatters from glass to glass by 0.6 to 1.2 V, depending on the layer, so only the mean of many is a prediction. A state's shares are as the DFT code divides it among the atoms, and another division would give other shares.", "zero_of_the_shifts": "The blank only adds HfO₂ to HfO₂, which should shift nothing, yet its vacuum step lies 0.26 ± 0.05 V from that of the stack with no layer, for an unknown cause. So the zero of these shifts is unsure by about that much, and those from the blank were mostly more negative than the measured ones.", "threshold_shift_of_all_cells_V": {"mean": -0.289, "standard_error": 0.077, "cells": 128, "mean_from_the_stack_with_no_layer": -0.025}, "r2SCAN": {"vacuum_step_hafnia_less_silica_eV": 0.32, "slab_gap_eV": 3.273, "highest_filled_state_shares": {"O": 0.94, "Si": 0.0, "Hf": 0.05, "Lu": 0.0, "Mg": 0.02}, "lowest_empty_state_shares": {"O": 0.58, "Si": 0.15, "Hf": 0.0, "Lu": 0.23, "Mg": 0.03}, "threshold_shift_V": -1.964, "largest_force_left_eV_per_angstrom": 0.11, "dopants": {"Lu": {"effective_coordination_number": 5.43, "oxygen_bond_angstrom": 2.21, "share_of_its_oxygens_on_Si": 0.45, "share_of_its_oxygens_on_Hf": 0.65}, "Mg": {"effective_coordination_number": 4.03, "oxygen_bond_angstrom": 2.024, "share_of_its_oxygens_on_Si": 0.67, "share_of_its_oxygens_on_Hf": 0.47}}, "Si_O_Si_bridges": 40, "oxygens_on_one_Si": 16, "O_O_bonds": 0}, "structure_from_the_learned_potentials": {"cell_angstrom": [10.5, 10.5, 28.0], "elements": "O Si Si O O Si Si O O Si O O Si O O O O O Si O O O O O O O O O Si O O Si O O O Si Si O O O Si O O O Si O O Si O O Si Si Si O Si O O O O Si O O Si Si Si O Si Si O O O O O O Hf O Hf Hf O O O O Hf Hf O Hf O O O O O O Hf Hf O O Hf Hf O O Hf O O Hf Hf O O O O Hf Hf O O Hf O O Hf O O O O O Hf O O Hf O Hf O Hf O O O O Hf O O O Hf O O O O Hf O Lu O Lu Lu O O Mg Mg O O Mg Mg Lu O O O O", "tags": "011101000001011010001111010101010000000011110111101000111001010111011001112211222121221112221211221122122221111211211122121212111222221211221121111111111111111111", "positions_angstrom": [[0.079, 10.281, 7.507], [5.832, 4.676, 13.34], [8.103, 5.061, 10.261], [0.866, 3.406, 9.605], [1.404, 2.57, 7.303], [6.964, 3.415, 8.91], [5.028, 10.358, 6.871], [2.867, 2.865, 5.193], [10.083, 4.404, 7.527], [9.795, 4.608, 5.915], [2.537, 8.238, 8.276], [6.584, 4.914, 9.509], [1.362, 2.436, 5.682], [8.791, 8.95, 11.431], [4.892, 4.86, 11.924], [9.0, 10.304, 5.348], [8.732, 6.575, 9.99], [5.268, 10.115, 8.451], [1.043, 3.939, 8.103], [8.203, 4.44, 5.564], [8.745, 9.019, 8.815], [6.403, 3.119, 13.051], [10.197, 2.904, 12.087], [0.402, 8.457, 10.026], [4.459, 1.349, 6.568], [8.135, 0.952, 12.376], [0.972, 0.906, 5.291], [7.068, 10.412, 10.257], [0.024, 10.211, 5.87], [1.825, 4.361, 11.728], [4.045, 9.175, 6.338], [2.453, 0.985, 12.712], [6.815, 3.069, 7.347], [0.403, 8.743, 5.348], [2.076, 5.134, 7.708], [9.358, 0.05, 8.559], [3.682, 5.298, 7.93], [0.218, 3.483, 5.155], [10.279, 6.094, 5.466], [7.656, 1.917, 5.228], [4.269, 6.081, 10.988], [0.099, 6.336, 12.388], [8.19, 4.703, 11.803], [1.912, 1.673, 11.303], [0.621, 7.326, 6.089], [3.918, 5.39, 9.536], [4.565, 0.469, 10.761], [5.751, 0.57, 9.699], [6.0, 2.245, 9.651], [2.228, 7.192, 5.878], [5.703, 9.406, 15.669], [4.264, 2.882, 6.039], [7.805, 0.562, 6.093], [8.265, 0.832, 7.638], [8.421, 0.028, 11.137], [5.02, 7.494, 10.842], [8.49, 3.598, 9.48], [6.435, 10.212, 6.089], [4.238, 3.925, 7.297], [1.355, 5.917, 11.525], [4.31, 6.599, 7.177], [1.214, 6.159, 9.858], [3.308, 7.849, 6.887], [1.019, 3.041, 11.182], [1.151, 7.499, 8.952], [9.529, 0.658, 10.046], [7.058, 3.302, 5.776], [9.243, 8.133, 10.09], [2.838, 6.72, 11.669], [5.545, 3.432, 5.16], [0.199, 7.421, 7.673], [3.796, 1.86, 13.012], [9.567, 7.661, 19.142], [1.972, 5.584, 17.699], [4.281, 4.12, 21.319], [0.399, 4.123, 22.794], [5.816, 9.452, 18.811], [2.987, 7.542, 17.614], [5.696, 5.875, 20.836], [3.167, 5.87, 21.031], [2.841, 0.619, 22.842], [7.186, 8.878, 16.17], [6.945, 2.369, 22.42], [0.781, 2.013, 15.46], [8.418, 5.871, 21.032], [6.946, 9.369, 22.42], [4.941, 4.467, 14.689], [2.299, 2.516, 18.43], [9.611, 6.005, 17.095], [8.09, 7.619, 22.843], [5.65, 4.123, 22.792], [5.694, 2.373, 20.834], [3.14, 0.792, 17.485], [1.696, 9.368, 22.421], [4.792, 9.368, 17.074], [6.97, 7.711, 18.75], [1.695, 5.869, 22.422], [4.282, 7.62, 21.321], [0.946, 0.86, 17.048], [4.648, 4.17, 19.117], [1.695, 2.369, 22.42], [0.4, 0.623, 22.793], [2.375, 9.62, 18.191], [9.533, 4.12, 21.32], [9.532, 7.622, 21.32], [0.399, 7.625, 22.796], [0.445, 2.374, 20.836], [10.195, 3.198, 16.866], [9.943, 0.641, 19.215], [8.408, 4.287, 16.626], [5.859, 5.876, 18.627], [3.168, 9.369, 21.032], [7.111, 6.036, 16.666], [8.594, 2.733, 13.213], [8.091, 0.619, 22.842], [4.515, 0.607, 19.175], [8.39, 7.629, 17.355], [9.991, 4.126, 19.248], [2.84, 7.617, 22.844], [3.167, 2.372, 21.03], [7.156, 4.261, 18.556], [8.417, 9.371, 21.032], [0.357, 2.366, 18.652], [2.841, 4.119, 22.845], [9.549, 9.295, 17.085], [9.531, 0.621, 21.318], [1.464, 7.611, 18.955], [0.337, 5.948, 18.711], [7.034, 0.5, 18.357], [4.281, 0.621, 21.319], [5.649, 0.624, 22.792], [0.446, 5.875, 20.837], [8.418, 2.371, 21.03], [5.649, 7.623, 22.795], [0.403, 9.384, 18.606], [0.446, 9.373, 20.836], [7.394, 2.534, 16.79], [2.836, 9.866, 12.639], [6.946, 5.869, 22.421], [5.696, 9.373, 20.837], [4.484, 7.648, 19.211], [4.519, 6.077, 17.088], [8.091, 4.119, 22.844], [6.135, 2.446, 18.548], [9.262, 1.65, 14.799], [3.626, 9.023, 10.905], [6.723, 5.978, 13.644], [3.354, 4.112, 17.275], [4.653, 2.136, 14.943], [4.984, 8.355, 14.698], [1.279, 1.079, 13.783], [3.082, 9.168, 14.614], [8.81, 5.846, 13.236], [4.723, 2.31, 17.136], [8.713, 4.329, 14.602], [5.008, 2.484, 11.65], [5.595, 6.405, 15.343], [8.102, 0.522, 16.333], [2.503, 3.0, 15.631], [2.348, 7.968, 15.882], [6.133, 0.418, 15.215], [3.397, 0.429, 15.534]]}, "structure_after_r2SCAN": {"cell_angstrom": [10.5, 10.5, 28.0], "elements": "O Si Si O O Si Si O O Si O O Si O O O O O Si O O O O O O O O O Si O O Si O O O Si Si O O O Si O O O Si O O Si O O Si Si Si O Si O O O O Si O O Si Si Si O Si Si O O O O O O Hf O Hf Hf O O O O Hf Hf O Hf O O O O O O Hf Hf O O Hf Hf O O Hf O O Hf Hf O O O O Hf Hf O O Hf O O Hf O O O O O Hf O O Hf O Hf O Hf O O O O Hf O O O Hf O O O O Hf O Lu O Lu Lu O O Mg Mg O O Mg Mg Lu O O O O", "tags": "011101000001011010001111010101010000000011110111101000111001010111011001112211222121221112221211221122122221111211211122121212111222221211221121111111111111111111", "positions_angstrom": [[0.079, 10.281, 7.507], [5.994, 5.076, 13.305], [8.159, 5.131, 10.219], [0.899, 3.499, 9.612], [1.404, 2.57, 7.303], [7.006, 3.447, 8.9], [5.028, 10.358, 6.871], [2.867, 2.865, 5.193], [10.083, 4.404, 7.527], [9.795, 4.608, 5.915], [2.537, 8.238, 8.276], [6.623, 4.954, 9.495], [1.362, 2.436, 5.682], [8.808, 9.077, 11.446], [5.026, 5.128, 11.884], [9.0, 10.304, 5.348], [8.76, 6.658, 9.964], [5.268, 10.115, 8.451], [1.043, 3.939, 8.103], [8.203, 4.44, 5.564], [8.719, 9.05, 8.821], [6.515, 3.49, 13.085], [10.306, 3.06, 12.042], [0.4, 8.531, 10.0], [4.459, 1.349, 6.568], [8.213, 1.199, 12.334], [0.972, 0.906, 5.291], [7.049, 10.518, 10.316], [0.024, 10.211, 5.87], [1.93, 4.495, 11.724], [4.045, 9.175, 6.338], [2.705, 1.277, 12.634], [6.815, 3.069, 7.347], [0.403, 8.743, 5.348], [2.076, 5.134, 7.708], [9.358, 0.05, 8.559], [3.682, 5.298, 7.93], [0.218, 3.483, 5.155], [10.279, 6.094, 5.466], [7.656, 1.917, 5.228], [4.324, 6.256, 10.9], [0.199, 6.534, 12.33], [8.315, 4.828, 11.759], [2.064, 1.836, 11.214], [0.621, 7.326, 6.089], [3.952, 5.414, 9.53], [4.47, 0.512, 10.65], [5.723, 0.608, 9.705], [6.023, 2.312, 9.658], [2.228, 7.192, 5.878], [6.138, 9.94, 15.467], [4.264, 2.882, 6.039], [7.805, 0.562, 6.093], [8.265, 0.832, 7.638], [8.431, 0.174, 11.163], [5.024, 7.67, 10.665], [8.532, 3.654, 9.45], [6.435, 10.212, 6.089], [4.238, 3.925, 7.297], [1.443, 6.039, 11.508], [4.31, 6.599, 7.177], [1.27, 6.23, 9.85], [3.308, 7.849, 6.887], [1.131, 3.168, 11.178], [1.147, 7.55, 8.946], [9.537, 0.711, 10.015], [7.058, 3.302, 5.776], [9.243, 8.222, 10.12], [2.91, 6.857, 11.625], [5.545, 3.432, 5.16], [0.199, 7.421, 7.673], [4.062, 2.154, 12.831], [9.971, 8.3, 18.95], [2.411, 6.186, 17.597], [4.708, 4.783, 21.143], [0.826, 4.786, 22.617], [6.185, 10.041, 18.646], [3.397, 8.159, 17.487], [6.123, 6.538, 20.66], [3.593, 6.533, 20.855], [3.268, 1.282, 22.666], [7.644, 9.418, 15.884], [7.371, 3.032, 22.243], [1.116, 2.568, 15.337], [8.845, 6.533, 20.855], [7.372, 10.031, 22.244], [5.137, 4.985, 14.671], [2.689, 3.2, 18.242], [10.02, 6.595, 16.915], [8.517, 8.281, 22.667], [6.076, 4.786, 22.615], [6.12, 3.036, 20.658], [3.504, 1.468, 17.366], [2.122, 10.03, 22.245], [5.252, 9.827, 16.872], [7.375, 8.344, 18.521], [2.122, 6.532, 22.246], [4.709, 8.283, 21.144], [1.329, 1.47, 16.944], [5.05, 4.806, 18.906], [2.122, 3.032, 22.243], [0.826, 1.286, 22.617], [2.809, 10.255, 18.041], [9.959, 4.783, 21.143], [9.958, 8.284, 21.144], [0.826, 8.287, 22.619], [0.871, 3.036, 20.66], [10.56, 3.783, 16.68], [10.345, 1.293, 19.042], [8.763, 4.866, 16.546], [6.259, 6.503, 18.462], [3.594, 10.032, 20.855], [7.518, 6.627, 16.455], [8.728, 3.01, 13.196], [8.518, 1.281, 22.666], [4.917, 1.266, 18.98], [8.821, 8.226, 17.158], [10.37, 4.778, 19.053], [3.267, 8.28, 22.668], [3.594, 3.034, 20.854], [7.549, 4.893, 18.387], [8.844, 10.033, 20.855], [0.759, 3.023, 18.497], [3.268, 4.782, 22.669], [9.95, 9.916, 16.919], [9.958, 1.284, 21.142], [1.863, 8.26, 18.796], [0.751, 6.59, 18.54], [7.411, 1.071, 18.231], [4.707, 1.283, 21.142], [6.076, 1.287, 22.616], [0.873, 6.537, 20.661], [8.844, 3.034, 20.853], [6.075, 8.286, 22.619], [0.82, 10.032, 18.439], [0.872, 10.036, 20.659], [7.801, 3.09, 16.72], [2.999, 10.143, 12.663], [7.373, 6.532, 22.245], [6.123, 10.036, 20.66], [4.901, 8.278, 19.055], [4.935, 6.724, 16.913], [8.518, 4.782, 22.668], [6.497, 3.048, 18.39], [9.591, 2.061, 14.706], [3.554, 9.144, 10.922], [6.9, 6.39, 13.433], [3.791, 4.765, 16.984], [4.969, 2.592, 14.776], [5.386, 8.922, 14.477], [1.583, 1.513, 13.728], [3.458, 9.684, 14.592], [8.919, 6.127, 13.123], [5.112, 2.915, 16.941], [8.88, 4.689, 14.486], [5.216, 2.969, 11.556], [5.971, 7.004, 15.187], [8.484, 1.045, 16.275], [2.851, 3.504, 15.457], [2.677, 8.475, 15.77], [6.518, 0.982, 15.079], [3.767, 0.948, 15.443]]}, "run_times": ["melt and quench of 2 cells with the learned potential PET-MAD, 64 runs (162 atoms): 2,270 to 4,951 s each on 4 vCPUs (AMD EPYC, Intel Xeon).", "r²SCAN relaxation, 128 runs (162 atoms): 87 to 965 s each on 16 vCPUs (AMD EPYC, Intel Xeon).", "HSE06 single point, 4 runs (162 atoms): 624 to 1,263 s each on 16 vCPUs (AMD EPYC, Intel Xeon)."]}